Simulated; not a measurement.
{"formula": "ScZrFeRu", "space_group": "F-43m", "property": "optical response and colour of a metal", "method": {"name": "r²SCAN", "program": "dft", "known_error": "In our tests on 21 metals, its reflectance near 633 nm missed the measured one by 4 percentage points in the median, but by 19 to 28 in copper, TiN and AuAl₂, and in an earlier test by 38 in VN."}, "notes": ["The spectrum is that of independent particles, without local fields or spin–orbit coupling. The free electrons' damping isn't calculated, but taken as 0.1 eV. The transitions between bands are smeared by 0.1 eV, and their lifetimes, which would smooth peaks and dips, are left out.", "A reflectance is a flat surface's at normal incidence, and the colour is that of its mirror reflection in daylight. They and ε are means over polarisations. The film is free-standing and has that mean ε, and the sunlight is AM1.5G. The sphere is far smaller than the wavelength, and a value for a range is a mean over photon energy. The dip is the lowest clear local minimum from 390 to 750 nm, and its place is only rough.", "These are the figures of the magnetic order that is given, and can change much with that order. The plasma energy and colour can be far off if the moments are false.", "The lowest plasmon is taken as the first energy at which ε₁ rises through zero with an ε₂ under 2, or under 5 if that zero is sharp. The strongest peak of energy loss can lie far higher. Over 8 eV ε₁ often grazes zero, so the plasmon can be many eV wide, and another zero could have counted. Its energy hasn't been tested against measurement.", "The remaining notes are on the crystal's structure and ground state.", "r²SCAN puts the magnetic metals Cr, Fe and Co too low in energy beside many of their compounds, so one that has been made can seem unstable, most of all where that element is among its competing phases."], "caution": "The crystal's structure or ground state is in some doubt; see the notes after the results.", "structure": {"cell": {"a": 6.359}, "sites": [["Sc", "4a", 0, 0, 0], ["Zr", "4b", 0.5, 0.5, 0.5], ["Fe", "4c", 0.25, 0.25, 0.25], ["Ru", "4d", 0.75, 0.75, 0.75]], "relaxed_in": "r²SCAN", "starting_structure": "a calculated one from the Alexandria database"}, "values": {"unscreened_plasma_energy_of_free_electrons_eV": 5.29, "lowest_plasmon_eV": 12.19, "interband_onset_eV": null, "reflectance_percent": {"450 nm": 48, "550 nm": 50, "633 nm": 52, "650 nm": 52}, "permittivity_at_633_nm": {"ε1": 7.5, "ε2": 23}, "dip_in_reflectance": {"wavelength_nm": 480, "reflectance_percent": 46}, "interband_ε2": {"0.5 eV": 28, "0.75 eV": 13, "1 eV": 9.3, "1.25 eV": 12, "1.5 eV": 25, "2 eV": 23, "3 eV": 22, "5 eV": 11}, "colour_CIELAB": {"L*": 76, "a*": 3, "b*": 2, "C*": 4}, "sunlight_absorbed_by_an_opaque_piece_percent": 46, "daylight_through_a_10_nm_film_percent": 22, "absorption_of_a_small_sphere_in_water_um2_per_um3": {"400 to 700 nm": 10, "700 to 1350 nm": 5.7}, "mean_interband_ε2_from_800_to_2500_nm": 16}, "ground_state": {"method": "r²SCAN", "program": "dft", "energy_above_hull_meV_per_atom": 158, "magnetic_order": "ferromagnetic", "kind_of_order_is_decided_in_this_method": false}, "notes_on_the_results": {"notes": ["The mean ε₁ first rises through zero at 1.07 eV, but with an ε₂ of 11 that is too damped to count as a plasmon. The lowest zero that is sharp, or has little loss, is the plasmon at 12.19 eV.", "Up to 8 eV, the mean ε₂ of the transitions between bands has local peaks of 26 at 1.6 eV, 25 at 3.5 eV and 16 at 5.4 eV. It is already over 1 at 0.3 eV, the lowest energy that is looked at, so no onset is given. A clear window, in which it stays under 1 just above the plasmon, is looked for only where the plasmon lies under 5 eV.", "Between 0.5 and 5 eV, a small sphere of it in water absorbs with its most prominent peak at 1.04 eV, where its cross-section for each volume is 9.8 μm² per μm³ and ε is −2.2 + 11i. By 5 eV that cross-section has risen further, to 48. The sphere's plasmon needs ε₁ near −3.5 and a small ε₂.", "The remaining notes are on the crystal's structure and ground state.", "The magnetic order is undecided, since the lowest states are too close to rank with confidence. DFT often gives a metal weak moments that the real one lacks, so this one's may not be real."]}, "run_times": {"this_property": ["r²SCAN single point with independent-particle optics (4 atoms, 15×15×15 k-mesh, 68 bands, k·p interpolation between the k-points, spin-polarised): 2.9 min on 4 vCPUs (Intel Xeon)."]}}